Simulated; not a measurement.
{"property": "core-level binding energies and their shifts (XPS)", "surface": "amorphous Al₂O₃ with 7.2 F per nm²", "species": "NF3 (nitrogen trifluoride), after a reaction on the surface. It is split into NO (with O from the slab, with no bond to the surface) and 3 × F (bonded to the surface's Al). Within the adsorbate 3 F–N bonds opened. Within the slab 3 Al–O bonds opened and 1 Al–F bond formed.", "structure_from": "r²SCAN+rVV10 in our DFT code relaxed it, after a search with a learned potential. That search was for the whole adsorbate and met this product on the way, so other products may lie lower, and the barrier to it wasn't calculated. In that functional it lies at -4.83 eV from the clean slab and the free adsorbate.", "series": ["Core levels of the products of the adsorption of fluorinating gases on amorphous Al₂O₃ with 7.2 F per nm², changing the gas", "Core levels of the products of the adsorption of the compounds MF3 on amorphous Al₂O₃ with 7.2 F per nm², changing the central atom M"], "slab": "The slab was cut from a glass that the learned potential PET-MAD-S 1.6 quenched from the melt, and that r²SCAN+rVV10 relaxed to zero stress. Its lower part is held, and carries three split water molecules. That potential placed the water, and annealed the slab, and r²SCAN+rVV10 then chose among several forms. The top's F atoms took the places of the hydroxyls from four split water molecules. Here its cell has 36 Al, 53 O, 11 F, 6 H and N in all, on 1.11 nm², which makes 0.90 of the added species per nm². This is one patch of 1.1 nm² of one glass, whose sites differ from each other and from other patches'. The clean face is metastable, as a rearranged form of a slab of 103 atoms lies about 1.2 eV lower in r²SCAN+rVV10.", "definition": "A binding energy is the energy that takes one electron out of that atom's core shell, with the other electrons relaxed and the nuclei held, as in the main line of an X-ray photoelectron spectrum (XPS). It counts from the clean face's vacuum level, with the substrate's own lines held where they are on the clean face, as spectra are aligned in practice. A measured spectrum counts from the sample's Fermi level, and so lies several eV lower, so it's the distances between the lines here, the substrate's included, that compare with one. A shift is this line less the other, so that a positive one is a higher binding energy. Its initial-state part is the change in the depth of the shell's Kohn–Sham level without a hole, and its final-state part is the rest, which is negative where the hole is better screened. Satellites, multiplets and vibrations are left out.", "method": "Plane-wave PAW DFT in VASP 6.6.1, in r²SCAN, HSE06 and PBEsol, all on that one structure, with a cutoff of 450 eV, real-space projectors, Gaussian smearing of 0.05 eV, the Γ point, and the Coulomb kernel cut off across the vacuum. The PAW files are Al_GW, O, F, H and N_GW. Each energy is the difference of two self-consistent total energies, with and without the hole (ΔSCF). The hole is spherical and has no spin, and the rest of the core is frozen. The runs have no spin. The electron leaves the slab. Our own classical correction turns the thin slab, with a hole in every cell, into a thick solid with one hole. It treats the hole as a charge in a layered dielectric (after Komsa and Pasquarello, Phys. Rev. Lett. 110, 095505, 2013), whose permittivity is the slab's own answer to a field in r²SCAN. With a hole the bands' fillings are held, with few or no empty bands, so VASP's warnings of too few bands and of their order are expected. The energy is minimised until a step gains under 3 meV, or for at most 16 steps (twice, if those still gain over 30), in PBEsol from the ground state's orbitals, and then in each other functional from the last one's. That aims at the state which grows out of the ground state, though where the hole pulls an empty level down, electrons can drift into it. Charges are Bader's, from critic2, and count the hole's own. They're only a rough guide to a shift, since a hole makes its atom's basin swell, and the border between two atoms of one element moves easily. So a species' gain of Bader electrons overstates what the hole draws from the slab, most of all where its atom is bonded to the surface. A bond here is a distance within about 0.4 Å of the sum of two covalent radii.", "scale": "The calculation gives only differences, so each functional is made to match one measured line of each element, which no shift depends on: F 1s at 694.31 eV in HF gas (as given by Beach, 1985); N 1s at 405.52 eV in NH3 gas (as given by Jana and Herbert, 2023); Al 2p3/2 at 72.7 eV from the Fermi level in aluminium (as given by Preobrajenski et al., 2021), with HSE06 made to match r²SCAN on AlCl3 gas instead; O 1s at 539.9 eV in H2O gas (as given by Ozaki et al., 2016). ", "known_errors": "Our lab check was on OH, water and small molecules on oxides, half of them on TiO₂. r²SCAN missed 14 measured shifts between two lines of one element in one sample by 0.30 eV on average, or 11% of their mean size (HSE06 by 0.31 eV and PBEsol by 0.29 eV), and by 1.1 at most, and had the right sign in 14 of the 14 of 0.2 eV or more. It missed 4 distances between lines of unlike elements by 0.34 eV on average, or 0.16% (HSE06 by 0.26 eV and PBEsol by 0.53 eV), and by 0.5 at most. That met our own marks. It had no case like this one, with such a species on this sort of substrate, so these values' errors may be larger. The scale of Al is set in a metallic crystal, and carries over to other materials less well. On such scales r²SCAN's binding energies of gases were off from measurements by -0.1 to +0.1 eV for Sn, -1.2 to -0.3 eV for Ti, -1.1 to -0.3 eV for Cr, +0.3 to +0.4 eV for Fe and +0.2 to +0.9 eV for Co (at most 0.3%), and no other element was tested. A distance between such a line and another element's has that error too, and shifts between like compounds should be surer. On the molecules by which we chose the PAW files, r²SCAN's shifts differed on average from those of all-electron PySCF, whose whole core relaxes, by 0.03 eV for F (3%; 8 molecules; 0.01 eV in the final-state part alone), 0.04 eV for N (1%; 8 molecules; 0.02 eV in the final-state part alone), 0.15 eV for Al (6%; 6 molecules; 0.09 eV in the final-state part alone) and 0.03 eV for O (2%; 8 molecules; 0.05 eV in the final-state part alone). In tests on a few insulators and semiconductors, a line moved by 0.03 eV on average and 0.16 at most with the holes twice as far apart, at the same coverage (21 holes, in PBEsol); by 0.03 eV on average and 0.10 at most with a thicker slab (9 holes, in PBEsol); by 0.01 eV on average and 0.08 at most with a finer k-mesh (15 holes, in PBEsol); by 0.03 eV on average and 0.13 at most with a cutoff of 600 eV and exact projectors (9 holes, in r²SCAN). Between our thin slabs of one compound, the distance of the substrate's own lines from each other varies by up to about 0.4 eV (0.7 in SrTiO₃). No shift of a surface species from a free molecule was checked against measurements, and such a one also has the error of the face's vacuum level. The lines are for this coverage, and include the field of the species in the other cells. In three PBEsol tests outside metals, a quarter of the coverage moved a line by 0.14 to 0.37 eV, or 14 to 27% of the species' change to the vacuum level. A line also depends on its structure: bonds 0.02 Å shorter moved one molecule's Hf 4f by 0.22 eV.", "not_calculated": "The lines of 2 further sorts of atom in or beside the species.", "substrate": {"about": "Its own lines are of a hole on one atom near the clean slab's middle, which is only 5 Å under its outermost atoms, moved by their initial-state shifts to the mean of that element's atoms there.", "binding_energy_eV": {"Al 2p3/2": {"r²SCAN": 81.18, "HSE06": 81.2, "PBEsol": 80.92}, "O 1s": {"r²SCAN": 537.72, "HSE06": 537.72, "PBEsol": 537.74}}, "standard_deviation_of_those_atoms'_levels_in_r²SCAN_eV": {"Al": 0.41, "O": 0.36}, "electronic_permittivity_in_the_slab's_middle_in_r²SCAN": 2.8, "change_of_the_vacuum_level_from_the_clean_face's_in_r²SCAN_eV": -1.21}, "lines": [{"line": "F 1s", "atom": "F1", "which_is": "F, bonded to 2 Al of the surface", "atoms_like_it_with_itself": 1, "bond_lengths_ang": {"surface Al": [1.85, 1.89]}, "height_over_the_clean_face's_outermost_heavy_atom_ang": -1.7, "binding_energy_eV": {"r²SCAN": 693.37, "HSE06": 693.27, "PBEsol": 693.19}, "shifts": [{"from": "free NF3's F bonded to N", "eV": {"r²SCAN": -1.43, "HSE06": -1.58, "PBEsol": -1.59}, "initial-state_part_in_r²SCAN_eV": -0.39, "final-state_part_in_r²SCAN_eV": -1.04}], "in_r²SCAN": {"bader_charge_without_and_with_the_hole_e": [-0.9, -0.08], "species'_gain_of_bader_electrons_with_the_hole": 0.18, "correction_for_the_hole's_images_already_included_eV": 2.7}}, {"line": "N 1s", "atom": "N2", "which_is": "N, bonded to O of the surface", "atoms_like_it_with_itself": 1, "bond_lengths_ang": {"surface O": [1.08]}, "height_over_the_clean_face's_outermost_heavy_atom_ang": 1.0, "binding_energy_eV": {"r²SCAN": null, "HSE06": null, "PBEsol": null}}, {"line": "F 1s", "atom": "F3", "which_is": "F, bonded to Al of the surface", "atoms_like_it_with_itself": 2, "bond_lengths_ang": {"surface Al": [1.74]}, "height_over_the_clean_face's_outermost_heavy_atom_ang": -0.1, "rerun": "So r²SCAN and HSE06 were run again from r²SCAN's own ground state, which stops sooner, with less of that transfer, and those are the values here. Where a transfer is real, the first value may be the better one. PBEsol's correction for the images takes the new dipole too. At first r²SCAN gave 691.56 eV.", "doubt": "Its energy was slow to settle, probably as electrons drifted into a level that the hole pulls down. So every functional's value may include some or all of that transfer, and a measured line may be split, or lie higher. ", "binding_energy_eV": {"r²SCAN": 691.84, "HSE06": 691.81, "PBEsol": 691.79}, "shifts": [{"from": "free NF3's F bonded to N", "eV": {"r²SCAN": -2.96, "HSE06": -3.05, "PBEsol": -2.98}, "initial-state_part_in_r²SCAN_eV": -1.67, "final-state_part_in_r²SCAN_eV": -1.29}], "in_r²SCAN": {"bader_charge_without_and_with_the_hole_e": [-0.76, -0.01], "species'_gain_of_bader_electrons_with_the_hole": 0.21, "range_of_the_like_atoms'_initial-state_shifts_from_this_one_eV": [0.0, 0.15], "correction_for_the_hole's_images_already_included_eV": 2.92}}, {"line": "Al 2p3/2", "atom": "Al4", "which_is": "surface Al bonded to 2 F and O, and to 2 F of the species", "atoms_like_it_with_itself": 1, "bond_lengths_ang": {"F": [1.74, 1.78], "O": [1.82], "species F": [1.74, 1.85]}, "height_over_the_clean_face's_outermost_heavy_atom_ang": -0.9, "binding_energy_eV": {"r²SCAN": 82.04, "HSE06": 82.05, "PBEsol": 81.71}, "shifts": [{"from": "the substrate's own line", "eV": {"r²SCAN": 0.86, "HSE06": 0.85, "PBEsol": 0.79}, "initial-state_part_in_r²SCAN_eV": 0.3, "final-state_part_in_r²SCAN_eV": 0.56}], "in_r²SCAN": {"bader_charge_without_and_with_the_hole_e": [2.53, 3.05], "correction_for_the_hole's_images_already_included_eV": 2.81}}, {"line": "O 1s", "atom": "O5", "which_is": "surface O bonded to N of the species", "atoms_like_it_with_itself": 1, "bond_lengths_ang": {"species N": [1.08]}, "height_over_the_clean_face's_outermost_heavy_atom_ang": 1.1, "binding_energy_eV": {"r²SCAN": null, "HSE06": null, "PBEsol": null}, "why_null": {"HSE06": "Its electrons went on drifting, and so no longer fit the correction for the hole's images, which is r²SCAN's."}}, {"line": "F 1s", "atom": "F6", "which_is": "surface F bonded to 2 Al", "atoms_like_it_with_itself": 1, "bond_lengths_ang": {"Al": [1.78, 2.04]}, "height_over_the_clean_face's_outermost_heavy_atom_ang": -1.5, "binding_energy_eV": {"r²SCAN": 692.22, "HSE06": 692.13, "PBEsol": 692.13}, "in_r²SCAN": {"bader_charge_without_and_with_the_hole_e": [-0.88, -0.05], "correction_for_the_hole's_images_already_included_eV": 2.73}}, {"line": "Al 2p3/2", "atom": "Al7", "which_is": "surface Al bonded to F and 4 O, and to F of the species", "atoms_like_it_with_itself": 1, "bond_lengths_ang": {"F": [1.75], "O": [1.88, 1.89, 1.89, 1.95], "species F": [1.89]}, "height_over_the_clean_face's_outermost_heavy_atom_ang": -3.5, "binding_energy_eV": {"r²SCAN": 81.69, "HSE06": 81.67, "PBEsol": 81.34}, "shifts": [{"from": "the substrate's own line", "eV": {"r²SCAN": 0.5, "HSE06": 0.47, "PBEsol": 0.42}, "initial-state_part_in_r²SCAN_eV": 0.4, "final-state_part_in_r²SCAN_eV": 0.1}], "in_r²SCAN": {"bader_charge_without_and_with_the_hole_e": [2.53, 3.02], "correction_for_the_hole's_images_already_included_eV": 2.54}}], "agreement_of_the_functionals": {"shifts_whose_sign_they_agree_on": 4, "shifts_whose_sign_they_disagree_on": 0, "their_mean_span": "0.10 eV, or 7% of the shifts' mean size"}, "clean_face's_top_atoms'_binding_energies_in_r²SCAN_eV": ["F bonded to 2 Al, 0.0 Å deep: 692.31", "F bonded to 2 Al, 1.3 Å deep: 693.33", "Al bonded to 2 F and 2 O, 1.0 Å deep: 81.18", "Al bonded to 2 F and 2 O, 2.4 Å deep: 81.94", "O bonded to 3 Al, 2.1 Å deep: 537.58", "O bonded to 3 Al, 2.3 Å deep: 538.76", "F bonded to Al, 0.5 Å deep: 690.53", "F bonded to Al, 1.5 Å deep: 691.86", "Al bonded to 2 F and 3 O, 1.5 Å deep: 81.08", "Al bonded to F and 4 O, 2.0 Å deep: 82.10", "Al bonded to 4 O and 2 F, 2.7 Å deep: 81.97", "Al bonded to 4 O, 2.9 Å deep: 80.53", "Al bonded to 4 O, 2.7 Å deep: 81.53"], "structure": {"about": "In Å, with z along the outward normal. The atoms with lines are numbered, and the rest of the species and the slab's nearest atoms follow.", "cell_ang": [[10.363, 0.0, 0.0], [-0.074, 10.699, 0.0], [0.0, 0.0, 23.0]], "atoms": ["F1 0.00 0.00 0.00", "N2 0.03 1.00 2.73", "F3 -1.65 1.65 1.62", "Al4 0.69 -1.52 0.79", "O5 0.70 1.85 2.76", "F6 2.34 -1.92 0.25", "Al7 0.44 0.50 -1.77", "F 1.27 -0.55 2.11", "Al -1.61 2.15 -0.05", "F -0.68 -2.15 1.66", "F 1.70 -0.71 -1.77", "O 0.25 -2.70 -0.54", "O 0.89 0.92 -3.56", "O -0.56 2.10 -1.79", "O -1.08 -0.50 -2.25", "O 1.76 1.67 -0.93", "Al 1.74 -2.54 -1.60", "F -0.10 3.05 0.44", "O -2.89 0.95 -0.49", "Al -0.30 2.23 -3.70", "O 3.54 -2.31 -2.19", "Al -1.29 -3.34 0.20", "Al 0.82 3.21 -1.09", "Al -2.56 -0.58 -1.25", "Al 4.79 -1.40 -1.39", "O -2.77 3.40 -0.61", "O 2.23 -4.28 -1.82", "O -2.41 -2.03 -0.32", "O 4.47 0.18 -0.85", "Al -0.99 -1.90 -3.36", "Al 3.47 1.49 -1.17", "F 5.43 -2.70 -0.38"]}, "run_times": ["the ground state of a slab in VASP, in PBEsol and then r²SCAN and then HSE06, with its answer to a field (107 atoms): 736 s on 16 vCPUs (AMD EPYC).", "a core hole of a slab in VASP, in PBEsol and then r²SCAN and then HSE06, 7 runs (107 atoms): 484 to 1,052 s each on 16 vCPUs (AMD EPYC, Intel Xeon).", "a core hole of a slab in VASP, in r²SCAN and then HSE06, 2 runs (107 atoms): 545 to 1,387 s each on 16 vCPUs (AMD EPYC, Intel Xeon)."]}